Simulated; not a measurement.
{"formula": "Yb2Cu4As3", "space_group": "P-62m", "property": "orbital make-up of the electronic states", "method": {"name": "r²SCAN, with Löwdin's projections of the states", "program": "our DFT code", "known_error": "In our tests on 61 crystals, our DFT code and VASP agreed within 0.05 eV on a centre and 1 point on a share nine times in ten, but another choice of orbitals often changes a share by 10 to 60% of itself, and typically moves a centre by 0.1 eV, or by 0.3 for an early metal's d and 0.7 for a metal's p."}, "notes": ["Our DFT code projects the states on free atoms' orbitals, made orthogonal by Löwdin's method, and our own script averages over energy, so counts and shares are approximate.", "A shell's centre is the mean energy of the middle 80% of its filled states, over all its element's atoms, and its marks are the means around their 10% and 90% points. Its count includes its share of the bonds, so a formally empty shell has one too.", "Energies are from the Fermi level, and states are counted down to −12 eV, or −17 for Yb 5d, As 4s and As 4p. A shell may have gaps between its marks, so its centre is a mean and needn't be a level. Weight in a distant band can pull a mark far out, and the centre too.", "Densities of states are of both spins, and are converged to about 5%, except beside narrow peaks and in dips. Those at the Fermi level are averaged over about 0.1 eV, so beside a steep edge they take in its tail.", "The rest of the states lies in shells that aren't named, such as most elements' outer s, or in no orbital, as between the atoms. Most metals' empty p shells aren't projected on, so their neighbours' counts and shares take in part of that weight.", "The d shell of Yb is wide enough to take in part of the neighbours' states, so its weight in the filled states and at the Fermi level can be too high.", "These states are calculated without spin–orbit coupling, which would split Yb 4f.", "The remaining notes are on the crystal's structure and ground state.", "r²SCAN binds trivalent Yb too weakly, by about 0.6 eV for each Yb atom beyond its usual error, and divalent YbCl₂ by 0.4, in our tests against measurement. It also puts Yb's filled 4f levels too high, which narrows the gap of a compound of divalent Yb or closes it."], "caution": "The crystal's structure or ground state is in some doubt; see the notes after the results.", "structure": {"cell": {"a": 13.221, "c": 4.006}, "sites": [["Yb", "2c", "1/3", "2/3", 0], ["Yb", "3f", 0.4351, 0, 0], ["Yb", "3g", 0.8158, 0, 0.5], ["Cu", "1a", 0, 0, 0], ["Cu", "3g", 0.2761, 0, 0.5], ["Cu", "6j", 0.1842, 0.3747, 0], ["Cu", "6k", 0.121, 0.6459, 0.5], ["As", "3f", 0.1768, 0, 0], ["As", "3f", 0.6452, 0, 0], ["As", "6k", 0.1734, 0.4868, 0.5]], "relaxed_in": "r²SCAN", "starting_structure": "a measured one from the Crystallography Open Database"}, "values": {"filled_shells": {"Yb 5d": {"electrons_per_atom": 2.1, "centre_eV": null, "lower_mark_eV": null, "upper_mark_eV": -0.9}, "Yb 4f": {"electrons_per_atom": 13.7, "centre_eV": -0.31, "lower_mark_eV": -0.4, "upper_mark_eV": -0.2}, "Cu 3d": {"electrons_per_atom": 9.7, "centre_eV": -3.29, "lower_mark_eV": -4.6, "upper_mark_eV": -2.0}, "As 4s": {"electrons_per_atom": 1.5, "centre_eV": -11.83, "lower_mark_eV": -12.6, "upper_mark_eV": -7.2}, "As 4p": {"electrons_per_atom": 4.0, "centre_eV": -3.85, "lower_mark_eV": -6.2, "upper_mark_eV": -1.1}}, "states_at_the_fermi_level_per_eV_per_atom": 0.45, "mean_states_per_eV_per_atom_in_ranges_from_the_fermi_level": {"−1.5 to 0 eV": 2.4, "−0.3 to 0 eV": 4.43, "0 to 0.3 eV": 0.32, "0 to 1.5 eV": 0.2}, "shares_at_the_fermi_level_percent": {"Yb 4f": 59, "As 4p": 19, "Cu 3d": 9, "Yb 5d": 8, "As 4s": 1, "the rest": 3}, "states_at_the_fermi_level_per_eV_per_atom_of_its_element": {"Yb 5d": 0.16, "Yb 4f": 1.19, "Cu 3d": 0.094, "As 4s": 0.015, "As 4p": 0.26}}, "ground_state": {"method": "r²SCAN", "program": "our DFT code", "energy_above_hull_meV_per_atom": 11, "magnetic_order": "none"}, "notes_on_the_results": {"notes": ["Part of Yb 5d lies far down, among the s bands, which pull its lower mark down to −11.9 eV, and can pull its centre too, which comes out at −4.70 eV, so neither is given as a value.", "Within 1.5 eV of the Fermi level the density of states, per eV and atom and averaged over about 0.1 eV, is highest (12.80) at −0.30 eV. It stays above half of that from −0.42 to −0.23 eV. Within 1.5 eV of the Fermi level it is lowest (0.035) at +0.70 eV.", "The remaining notes are on the crystal's structure and ground state.", "Spin–orbit coupling takes the ground state's density of states at the Fermi level from 0.45 to 1.40 per eV per atom. So large a change may come from a sharp peak, and is then unreliable."]}, "run_times": {"this_property": ["Our DFT code, r²SCAN single point with density of states (36 atoms, 81 k-points, 576-point k-mesh for the density of states): 11 min on 16 vCPUs (Intel Xeon)."]}}